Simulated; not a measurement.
{"formula": "Cr3C2", "space_group": "Pnma", "property": "the elastic constants, and the bulk, shear and Young's moduli", "method": {"name": "small strains, starting from the crystal as relaxed in r²SCAN", "program": "our DFT code", "run_in": "r²SCAN", "as_run": ["Our DFT code strained the relaxed crystal, in r²SCAN."], "in_general": "The cell is strained slightly along each independent direction, its atoms are relaxed, and the elastic constants are read from the stresses, in the ground state's own method and magnetic order. The moduli are Hill's means for a dense polycrystal at 0 K. They say how a perfect crystal gives at first, and nothing of when it yields or breaks. Our DFT code, VASP or ABINIT gives the forces and stresses, and our own scripts fit the constants to them. Outside our DFT code they also relax the atoms, and they correct VASP's stress for its cutoff."}, "notes": ["Our DFT code strained the relaxed crystal, in r²SCAN."], "values": {"bulk_modulus_in_GPa": 233, "shear_modulus_in_GPa": 166, "Young's_modulus_in_GPa": 402}, "structure": {"cell": {"a": 5.544, "b": 2.795, "c": 11.504}, "sites": [["Cr", "4c", 0.0233, 0.25, 0.0971], ["Cr", "4c", 0.181, 0.25, 0.7269], ["Cr", "4c", 0.3674, 0.25, 0.9303], ["C", "4c", 0.0982, 0.25, 0.294], ["C", "4c", 0.2338, 0.25, 0.5461]], "relaxed_in": "r²SCAN", "starting_structure": "a measured one from the Crystallography Open Database"}, "notes_on_the_results": {"notes": ["Elastic constants in GPa (atoms relaxed under strains of about 2%, x along a and y in the plane of a and b): C₁₁ = 343, C₁₂ = 144, C₁₃ = 144, C₂₂ = 554, C₂₃ = 121, C₃₃ = 411, C₄₄ = 206, C₅₅ = 134, C₆₆ = 219.", "A polycrystal, by Hill's mean: bulk modulus 233 GPa, shear modulus 166 GPa, Young's modulus 402 GPa, Poisson's ratio 0.21."]}, "run_times": {"this_calculation": ["Our DFT code, r²SCAN relaxation in a fixed cell for the elastic constants, 7 runs (20 atoms, 1,452 k-points, spin-polarised): from 20 min (3 steps) to 63 min (8 steps) on 16 vCPUs, summing to 4.5 h."]}}